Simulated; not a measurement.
{"formula": "Ba2PtGa5", "space_group": "Cmcm", "property": "orbital make-up of the electronic states", "method": {"name": "r²SCAN, with Löwdin's projections of the states", "program": "our DFT code", "known_error": "In our tests on 61 crystals, our DFT code and VASP agreed within 0.05 eV on a centre and 1 point on a share nine times in ten, but another choice of orbitals often changes a share by 10 to 60% of itself, and typically moves a centre by 0.1 eV, or by 0.3 for an early metal's d and 0.7 for a metal's p."}, "notes": ["Our DFT code projects the states on free atoms' orbitals, made orthogonal by Löwdin's method, and our own script averages over energy, so counts and shares are approximate.", "A shell's centre is the mean energy of the middle 80% of its filled states, over all its element's atoms, and its marks are the means around their 10% and 90% points. Its count includes its share of the bonds, so a formally empty shell has one too.", "Energies are from the Fermi level, and states are counted down to −12 eV, or −17 for Ba 5p, Ga 4s and Ga 4p. A shell may have gaps between its marks, so its centre is a mean and needn't be a level. Weight in a distant band can pull a mark far out, and the centre too.", "Densities of states are of both spins, and are converged to about 5%, except beside narrow peaks and in dips. Those at the Fermi level are averaged over about 0.1 eV, so beside a steep edge they take in its tail.", "The rest of the states lies in shells that aren't named, such as most elements' outer s, or in no orbital, as between the atoms. Most metals' empty p shells aren't projected on, so their neighbours' counts and shares take in part of that weight.", "The empty d shell of Ba is projected on for the shares, and not for the counts.", "The d shell of Ba is wide enough to take in part of the neighbours' states, so its weight at the Fermi level can be too high.", "These states are calculated without spin–orbit coupling, which would split Ba 5p and Pt 5d."], "structure": {"cell": {"a": 4.594, "b": 18.015, "c": 9.244}, "sites": [["Ba", "4a", 0, 0, 0], ["Ba", "4c", 0, 0.2042, 0.25], ["Pt", "4c", 0, 0.5645, 0.25], ["Ga", "4c", 0, 0.4233, 0.25], ["Ga", "8f", 0, 0.1803, 0.6114], ["Ga", "8f", 0, 0.3584, 0.5154]], "relaxed_in": "r²SCAN", "starting_structure": "a calculated one from the Alexandria database"}, "values": {"filled_shells": {"Ba 5p": {"electrons_per_atom": 5.9, "centre_eV": -13.38, "lower_mark_eV": -13.6, "upper_mark_eV": -12.0}, "Pt 5d": {"electrons_per_atom": 9.2, "centre_eV": -2.85, "lower_mark_eV": -3.9, "upper_mark_eV": -2.0}, "Ga 4s": {"electrons_per_atom": 1.3, "centre_eV": -5.96, "lower_mark_eV": -8.8, "upper_mark_eV": -1.9}, "Ga 4p": {"electrons_per_atom": 2.2, "centre_eV": -2.76, "lower_mark_eV": -8.5, "upper_mark_eV": -0.5}}, "states_at_the_fermi_level_per_eV_per_atom": 0.27, "mean_states_per_eV_per_atom_in_ranges_from_the_fermi_level": {"−1.5 to 0 eV": 0.49, "−0.3 to 0 eV": 0.37, "0 to 0.3 eV": 0.31, "0 to 1.5 eV": 0.38}, "shares_at_the_fermi_level_percent": {"Ga 4p": 59, "Ba 5d": 22, "Ga 4s": 8, "Pt 5d": 6, "the rest": 6}, "states_at_the_fermi_level_per_eV_per_atom_of_its_element": {"Ba 5d": 0.24, "Pt 5d": 0.13, "Ga 4s": 0.033, "Ga 4p": 0.26}}, "ground_state": {"method": "r²SCAN", "program": "our DFT code", "energy_above_hull_meV_per_atom": 78, "magnetic_order": "none"}, "notes_on_the_results": {"notes": ["Within 1.5 eV of the Fermi level the density of states, per eV and atom and averaged over about 0.1 eV, is highest (0.64) at −0.70 eV. Within 1.5 eV of the Fermi level it is lowest (0.27) at the Fermi level."]}, "run_times": {"this_property": ["Our DFT code, r²SCAN single point with density of states, 2 runs (16 atoms, 256 k-points, 1,575-point k-mesh for the density of states): 75 s to 2.0 min each on 16 vCPUs.", "Of these, the runs added for the analysis of the shells (methods run: r²SCAN) used 32 vCPU-minutes.", "Of these, the runs added for the analysis of the Fermi level (methods run: r²SCAN) used 20 vCPU-minutes.", "A calculation may also rest on runs that weren't added for it."]}}